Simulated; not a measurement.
{"formula": "Zr2TaFe", "space_group": "P4mm", "property": "magnetic ordering temperature, exchange couplings and magnons", "method": {"name": "r²SCAN linear response, with a classical Monte Carlo", "program": "The DFT code and UppASD 6.0.2"}, "notes": ["These values belong to the calculated collinear order, which may well not be the real one, and another order would have others.", "The spins are turned slightly, with all the electrons free to relax, and the energy is mapped on E = −Σ J e·e over pairs of unit vectors, so a positive J favours parallel spins.", "The model leaves out anisotropy, which can hold a collinear order against a small gain.", "The Curie–Weiss temperature is much rougher than an ordering temperature, and can have the wrong sign where couplings compete.", "A coupling's neighbours are the number of such pairs that an atom of its first site has, on average.", "An element's sites are numbered as they come in the structure.", "The values leave out spin–orbit coupling.", "The remaining notes are on the crystal's structure and ground state.", "r²SCAN puts the magnetic metals Cr, Fe and Co too low in energy beside many of their compounds, so one that has been made can seem unstable, most of all where that element is among its competing phases.", "r²SCAN can give a metal moments that are too large, or that the real one lacks, and can choose the wrong order."], "caution": "Some of these results are doubtful; see the notes after them.", "values": {"curie_temperature_K": null, "mean_field_temperature_K": null, "curie_weiss_temperature_K": 563, "model_keeps_the_order": false, "magnon_bandwidth_meV": null, "mean_spins_with_what_they_induce_μB": {"Fe": 1.33}, "chief_couplings": [{"pair": "Fe–Fe", "distance_Å": 3.14, "neighbours": 4, "J_meV": 26.3}, {"pair": "Fe–Fe", "distance_Å": 6.28, "neighbours": 4, "J_meV": 6.0}, {"pair": "Fe–Fe", "distance_Å": 7.02, "neighbours": 8, "J_meV": 1.1}, {"pair": "Fe–Fe", "distance_Å": 7.55, "neighbours": 2, "J_meV": 7.2}, {"pair": "Fe–Fe", "distance_Å": 8.76, "neighbours": 8, "J_meV": -1.1}, {"pair": "Fe–Fe", "distance_Å": 8.88, "neighbours": 4, "J_meV": 1.8}]}, "structure": {"cell": {"a": 3.141, "c": 7.55}, "sites": [["Zr", "1a", 0, 0, 0], ["Zr", "1b", 0.5, 0.5, 0.311], ["Ta", "1a", 0, 0, 0.5853], ["Fe", "1b", 0.5, 0.5, 0.766]], "relaxed_in": "r²SCAN", "starting_structure": "a calculated one from the Alexandria database"}, "ground_state": {"method": "r²SCAN", "program": "dft", "energy_above_hull_meV_per_atom": 111, "magnetic_order": "ferromagnetic", "kind_of_order_is_decided_in_this_method": false}, "notes_on_the_results": {"notes": ["In this calculation it is a metal. The moments on Zr1 (0.10 μB), Zr2 (0.11 μB) and Ta (0.33 μB) count as induced, and not as spins. Induced moments are by Hirshfeld's partitioning.", "All of one atom's couplings add up to: Fe +146 meV. The model fades them out between 12 and 24 Å, and each sum is of the faded ones, though the chief couplings are given whole.", "Cooled in UppASD, the model ends in another collinear order, 0.91 meV per spin below this order. That gain is 1.2% of the cooled state's energy. In that state the Fe–Fe pairs at 7.55 Å that are parallel in this order have a mean cosine of −1.00, and the Fe–Fe pairs at 8.76 Å that are parallel in this order have a mean cosine of −1.00.", "In a classical Monte Carlo (UppASD) the cooled state orders at 393 K, against 571 K in mean field. Since that state isn't the collinear order that was calculated, neither of its temperatures is given as a value. Couplings from small turns may not hold so far from the calculated order, so they suggest only that turning some spins would lower it. In one direction its order has next to no stiffness, since its layers or chains are hardly coupled or since couplings cancel, and a lone layer or chain of such spins never quite orders. So the Monte Carlo's figure is only an estimate: the temperature at which the order spreads across the finite sample that was simulated, or across one of its layers. Whether and where the real crystal orders would depend on its anisotropy and on quantum fluctuations, which are left out.", "The response is on a k-mesh of 1,152 points, with a smearing of 0.1 eV.", "A metal's distant couplings converge slowly. In our test on 142 metals of up to 16 atoms, by the force theorem, a k-mesh 1.5 times as fine, with the couplings faded out by 36 Å, changed the mean-field temperature by a median 1%. It changed those stiffnesses and magnon speeds that we would give as values by a median 3%, and one in ten by over 14%, and it reversed the order's stability against small turns in 9 of the metals.", "The remaining notes are on the crystal's structure and ground state.", "The magnetic order is undecided, since the lowest states are too close to rank with confidence."]}, "run_times": {"this_property": ["r²SCAN single point (4 atoms, 196 k-points, spin-polarised, light settings): 11 s on 4 vCPUs (Intel Xeon).", "r²SCAN single point with exchange couplings (4 atoms, 1,152 k-points, spin-polarised): 7.2 min on 4 vCPUs (Intel Xeon).", "UppASD, classical Heisenberg Monte Carlo temperature scan with the model's ground state (1 spin and 391 couplings per cell, supercells of some thousands of spins): 20 min on 2 vCPUs (AMD EPYC).", "Together these used 70 vCPU-minutes."]}}